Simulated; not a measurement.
{"formula": "Ti4GaSn", "space_group": "P-6m2", "property": "magnetic moments under pressure", "method": {"name": "r²SCAN, from cells of slightly less and more volume with the shape and atoms relaxed, at 0 K", "program": "dft", "known_error": "In our tests of r²SCAN on three strongly magnetic metals, the net moment's fall with pressure was within 12% of the measured one in two of them, but three times too small in YFe₂, and in 29 crystals whose d ln m/d ln V was 1 or more, another meta-GGA found no magnetic order in half, and typically differed by a factor of two in the rest."}, "notes": ["The values leave out spin–orbit coupling."], "caution": "The crystal's structure or ground state is in some doubt; see the notes after the results.", "values": {"log_moment_slope_with_log_volume": 7.53, "hydrostatic_bulk_modulus_GPa": 118}, "structure": {"cell": {"a": 4.631, "c": 5.549}, "sites": [["Ti", "1a", 0, 0, 0], ["Ti", "1d", "1/3", "2/3", 0.5], ["Ti", "2i", "2/3", "1/3", 0.2503], ["Ga", "1b", 0, 0, 0.5], ["Sn", "1c", "1/3", "2/3", 0]], "relaxed_in": "r²SCAN", "starting_structure": "a calculated one from the Open Quantum Materials Database"}, "ground_state": {"method": "r²SCAN", "program": "dft", "energy_above_hull_meV_per_atom": 41, "magnetic_order": "ferrimagnetic"}, "notes_on_the_results": {"notes": ["With 2% less and more volume (steps of 0.02 in ln V), and the shape and atoms relaxed, in the same magnetic order, the pressure changes by +2.48 and −2.25 GPa, which is a bulk modulus of 118 GPa. Each 1% of volume changes a by 0.32% and c by 0.37%.", "The integral of the spin density's size, which is 0.34 μB per atom, changes by −14.83% when squeezed and by +15.28% when stretched, so d ln m/d ln V is 7.53. The net moment changes by −0.055 and +0.054 μB per formula unit.", "The remaining notes are on the crystal's structure and ground state.", "DFT often gives a metal weak moments that the real one lacks, so this one's may not be real."]}, "run_times": {"this_property": ["r²SCAN relaxation in a fixed cell, 5 runs (6 atoms, 1,089 k-points, spin-polarised): from 11 s (1 step) to 18 s (3 steps) on 16 vCPUs (AMD EPYC), summing to 75 s."]}}